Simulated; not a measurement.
{"formula": "Y6FeSb2", "space_group": "P-62m", "property": "surface energy and work function", "of": {"face": "(1 0 -1 0)", "termination": "Y, with Sb at 0.50 Å and Y at 1.15 Å beneath it as cut"}, "method": {"name": "r²SCAN+rVV10 on a slab", "program": "dft", "known_error": "In our r²SCAN tests on four faces of Fe and Ni, work functions were 0.25 to 1.0 eV too low, and Fe's mean surface energy matched measurement; other magnets' are untested."}, "notes": ["The slab was started in the crystal's magnetic order, and no other was tried at the face.", "The surface stress is rough: in our test on one face of a metal, it went from 0.8 to 1.9 N/m with the mesh and the thickness.", "The moments are sizes, for each element's outermost atoms, however deep those lie. Each is within a sphere whose radius is about 0.4 of its atom's shortest bond, so a change in that bond at the face changes the value by that alone.", "The cut breaks 17.5 Y–Sb (3.19 to 3.27 Å) and 11.6 Y–Y (3.60 Å) bonds per nm², for the two new faces together.", "The slab is bare and stoichiometric. A learned potential (PET-OMat) chose its cut and starting positions, from which r²SCAN+rVV10 relaxed it. A reconstruction may have been missed, and no other thickness was tried.", "The values leave out spin–orbit coupling.", "The remaining notes are on the crystal's structure and ground state.", "r²SCAN puts the magnetic metals Cr, Fe and Co too low in energy beside many of their compounds, so one that has been made can seem unstable, most of all where that element is among its competing phases.", "r²SCAN+rVV10 can give a metal moments that are too large, or that the real one lacks, and can choose the wrong order."], "caution": "The crystal's structure or ground state is in some doubt; see the notes after the results.", "structure": {"cell": {"a": 8.225, "c": 4.175}, "sites": [["Y", "3f", 0.4041, 0, 0], ["Y", "3g", 0.7615, 0, 0.5], ["Fe", "1a", 0, 0, 0], ["Sb", "2d", "1/3", "2/3", 0.5]], "relaxed_in": "r²SCAN+rVV10", "starting_structure": "a measured one from the Crystallography Open Database", "slab": {"atoms": 36, "thickness_A": 28.5, "surface_cell": {"a": 4.18, "b": 8.22, "gamma": 90.0}}}, "values": {"surface_energy_J_per_m2": 1.04, "work_function_eV": 3.13, "tensile_surface_stress_averaged_over_directions_N_per_m": 0.1, "outer_atoms_move_out_from_slab_middle_A": {"Y": -0.18}, "moment_within_spheres_of_topmost_atoms_μB": {"Fe": 2.69}, "their_moment_within_spheres_in_the_crystal_μB": {"Fe": 2.72}}, "ground_state": {"method": "r²SCAN+rVV10", "program": "dft", "energy_above_hull_meV_per_atom": 27, "magnetic_order": "antiferromagnetic"}, "notes_on_the_results": {"notes": ["Another cut of this face gives 1.03 J/m².", "The remaining notes are on the crystal's structure and ground state.", "In its magnetic order, a distortion shifts atoms by up to 0.06 Å, which is averaged out in the structure that is given."]}, "run_times": {"this_property": ["The learned potential PET-OMat, first guess at the structure, which DFT may not use (36 atoms): 11 s on 4 vCPUs (AMD EPYC).", "The learned potential PET-OMat, screening and relaxations of candidate slabs, 5 runs: from 10 s (at most 96 atoms) to 3.4 min (at most 112 atoms, 3 faces) on 16 vCPUs (AMD EPYC), summing to 8.2 min.", "r²SCAN+rVV10 relaxation in a fixed cell, 2 runs (36 atoms, 45 k-points, spin-polarised, cell with vacuum, 5 steps): 5.9 to 6.2 min each on 16 vCPUs (AMD EPYC).", "r²SCAN+rVV10 relaxation in a fixed cell (72 atoms, 18 k-points, spin-polarised, cell with vacuum, 8 steps): 25 min on 32 vCPUs (AMD EPYC).", "r²SCAN+rVV10 single point, 4 runs (36 atoms, spin-polarised): from 5.3 min to 8.5 min (both of those: 91 k-points, cell with vacuum) on 16 vCPUs (AMD EPYC), summing to 28 min.", "r²SCAN+rVV10 single point (72 atoms, 26 k-points, spin-polarised, cell with vacuum): 13 min on 32 vCPUs (AMD EPYC).", "r²SCAN+rVV10 relaxation in a fixed cell (108 atoms, 10 k-points, spin-polarised, cell with vacuum, 10 steps): 29 min on 32 vCPUs (AMD EPYC).", "r²SCAN+rVV10 single point (108 atoms, 14 k-points, spin-polarised, cell with vacuum): 17 min on 32 vCPUs (AMD EPYC).", "r²SCAN+rVV10 single point (36 atoms, 224 k-points, spin-polarised): 5.8 min on 16 vCPUs (AMD EPYC).", "Together these used 59 vCPU-hours.", "These runs were for 4 cuts of its faces together."]}}